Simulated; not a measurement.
{"formula": "Sr3YCrO6", "space_group": "R-3c", "property": "relaxed structure and formation energy", "method": {"name": "r²SCAN+U (U = 1 eV on Cr)", "program": "dft", "known_error": "On oxides and halides with a U in our tests, it missed measured formation enthalpies by 0.03 eV per atom and volumes by 1% on average. Its competing phases and elements may have used any of our builds. Put on one zero, their energies agreed within 0.13 meV per atom in nine of ten, but about one magnetic run in fifty ended in another state."}, "notes": ["A learned potential took the relaxation's first steps, and DFT finished it. No distortion of lower symmetry was looked for, except any that an order of spins or orbitals brings, so the crystal may be unstable against one.", "The hull is built from a list of measured and predicted phases of these elements, in the same method. Most of those were relaxed by a learned potential and then loosely by DFT, which in a few left the potential's cell as it was.", "The energies of the metals with a U, and of O₂, F₂ and Cl₂, each have a shift that is fitted to measured formation enthalpies.", "The formation energy is relative to fcc Sr (ferromagnetic in r²SCAN, unlike the real metal; the moments lower that metal by about 8 meV per Sr atom), hcp Y (ferromagnetic in r²SCAN, unlike the real metal; the moments lower that metal by about 40 meV per Y atom), Cr's fitted energy and O₂'s fitted energy.", "Our list of phases has no other structure of this formula, so none was compared.", "In our tests on oxides, the gap in r²SCAN with a U missed measured ones by 0.5 eV on average, and was about as often too wide as too narrow.", "r²SCAN+U can choose the wrong magnetic order, or give one to a crystal that really has none."], "values": {"formation_energy_eV_per_atom": -3.161, "energy_above_hull_meV_per_atom": 0, "band_gap_eV": 3.38, "gap_is_direct": false, "least_direct_gap_eV": 3.44, "density_g_per_cm3": 5.34, "volume_Å3_per_atom": 14.14, "magnetic_order": "antiferromagnetic", "kind_of_order_is_decided_in_this_method": true, "net_moment_μB_per_formula_unit": 0.0, "dimensions_of_bonding": 3, "is_polar": false, "nearest_neighbours_Å": {"Cr–O": 2.03, "Y–O": 2.26, "Sr–O": 2.54}, "neighbours": {"Sr": "8 O at 2.54 to 2.74 Å", "Y": "6 O at 2.26 Å [distorted YO₆ trigonal prism]", "Cr": "6 O at 2.03 Å [CrO₆ octahedron, angles 87 to 93°]", "O": "1 Cr at 2.03 Å, 1 Y at 2.26 Å and 4 Sr at 2.54 to 2.74 Å"}, "shortest_distances_of_other_pairs_Å": {"Y–Cr": 2.83, "Sr–Cr": 3.24, "Sr–Y": 3.58, "Sr–Sr": 3.63}, "lowest_mixture_of_other_formulas": [{"formula": "SrO", "space_group": "Fm-3m", "share_of_atoms": 0.364, "formation_energy_eV_per_atom": -3.05, "structure_is_from": "the Materials Project"}, {"formula": "SrCr2O4", "space_group": "Pmmn", "share_of_atoms": 0.318, "formation_energy_eV_per_atom": -2.66, "structure_is_from": "the Materials Project"}, {"formula": "SrY2O4", "space_group": "Pnma", "share_of_atoms": 0.318, "formation_energy_eV_per_atom": -3.711, "structure_is_from": "the Materials Project"}], "energy_above_that_mixture_meV_per_atom": -25}, "structure": {"cell": {"a": 9.762, "c": 11.304}, "sites": [["Sr", "18e", 0.3664, 0, 0.25], ["Y", "6a", 0, 0, 0.25], ["Cr", "6b", 0, 0, 0], ["O", "36f", 0.021, 0.1746, 0.3906]], "relaxed_in": "r²SCAN+U (U = 1 eV on Cr)", "before_relaxation": {"source": "a guess, made by putting other elements into a known structure and scaling its cell", "space_group": "R-3c", "cell": {"a": 9.803, "c": 11.061}, "sites": [["Sr", "18e", 0.3659, 0, 0.25], ["Y", "6a", 0, 0, 0.25], ["Cr", "6b", 0, 0, 0], ["O", "36f", 0.019, 0.17, 0.3852]]}}, "notes_on_the_results": {"notes": ["Through its 8 O, Sr shares faces with 4 Sr and 2 Cr, edges with 4 Sr and 3 Y, and corners with 4 Sr, 2 Y and 2 Cr. Through its 6 O, Y shares faces with 2 Cr, edges with 9 Sr, and corners with 6 Sr. Through its 6 O, Cr shares faces with 6 Sr and 2 Y, and corners with 6 Sr.", "Occupations of the d shells' natural orbitals, out of 1 for each spin, with U = 1 eV on Cr: Cr, majority 0.98 × 2, 0.96, 0.32 × 2 and minority 0.25 × 2, 0.11, 0.10 × 2.", "The band gap is indirect, from the zone-boundary point k = (0, 1, 0.5) to the zone-boundary point k = (0.5, 0, 0.5). The least direct gap lies at the zone-boundary point k = (0.5, 0, 0.5). Here k is in the reciprocal axes of the conventional cell."]}, "run_times": {"relaxation_and_ground_state": ["The learned potential PET-OMat, first guess at the structure, which DFT may not use (22 atoms): 8 s on 4 vCPUs (AMD EPYC).", "r²SCAN+U single point, 3 runs (22 atoms, 32 k-points, spin-polarised): from 16 s (light settings) to 28 s on 4 vCPUs (AMD EPYC), summing to 63 s.", "r²SCAN+U single point, 6 runs (spin-polarised): from 14 s (22 atoms, 128 k-points) to 23 s (44 atoms, 16 k-points, light settings) on 16 vCPUs (AMD EPYC), summing to 1.8 min.", "r²SCAN+U relaxation (22 atoms, 32 k-points, spin-polarised, 4 steps): 12 s on 16 vCPUs (AMD EPYC).", "r²SCAN+U single point (22 atoms, 32 k-points, light settings): 11 s on 4 vCPUs (AMD EPYC).", "r²SCAN+U single point with band energies, 2 runs (22 atoms, 128 k-points, spin-polarised): 22 s (bands at 33 k-points) and 33 s (bands at 55 k-points) on 16 vCPUs (AMD EPYC).", "Together these used 52 vCPU-minutes."]}}